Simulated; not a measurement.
{"formula": "Rb2CdCl4", "space_group": "I4/mmm", "property": "orbital make-up of the electronic states", "method": {"name": "r²SCAN+rVV10, with Löwdin's projections of the states", "program": "our DFT code", "known_error": "In our tests on 61 crystals, our DFT code and VASP agreed within 0.05 eV on a centre and 1 point on a share nine times in ten, but another choice of orbitals often changes a share by 10 to 60% of itself, and typically moves a centre by 0.1 eV, or by 0.3 for an early metal's d and 0.7 for a metal's p."}, "notes": ["Our DFT code projects the states on free atoms' orbitals, made orthogonal by Löwdin's method, and our own script averages over energy, so counts and shares are approximate.", "A shell's centre is the mean energy of the middle 80% of its filled states, over all its element's atoms, and its marks are the means around their 10% and 90% points. Its count includes its share of the bonds, so a formally empty shell has one too.", "In our tests against measurement (in arXiv:1505.05245 and arXiv:2007.11150), r²SCAN put the d states of Zn and Cd 1.6 to 3.2 eV too high.", "Energies are from the valence-band top, and states are counted down to −17 eV. A shell may have gaps between its marks, so its centre is a mean and needn't be a level. Weight in a distant band can pull a mark far out, and the centre too.", "The shares of the highest filled and the lowest empty state are means over any states that are degenerate with them. Those within 0.3 eV can differ, since a flatter band nearby can outweigh that state.", "These states are calculated without spin–orbit coupling, which would split Rb 4p.", "The remaining notes are on the crystal's structure and ground state.", "The gap of a halide in r²SCAN+rVV10 is typically 25 to 35% too narrow, by our tests."], "caution": "Some of these results are doubtful; see the notes after them.", "values": {"filled_shells": {"Rb 4p": {"electrons_per_atom": 6.0, "centre_eV": -8.72, "lower_mark_eV": -8.8, "upper_mark_eV": -8.7}, "Cd 4d": {"electrons_per_atom": 10.0, "centre_eV": -6.53, "lower_mark_eV": -6.9, "upper_mark_eV": -5.9}, "Cl 3p": {"electrons_per_atom": 5.7, "centre_eV": -1.1, "lower_mark_eV": -2.8, "upper_mark_eV": -0.3}}, "shares_within_0.3_eV_of_the_valence_band_top_percent": {"Cl 3p": 92, "Cd 4d": 7, "the rest": 1}, "shares_within_0.3_eV_of_the_conduction_band_bottom_percent": {"Cl 3p": 17, "the rest": 83}, "shares_of_the_highest_filled_state_percent": {"Cl 3p": 87, "Cd 4d": 13}, "shares_of_the_lowest_empty_state_percent": {"Cl 3p": 14, "the rest": 85}}, "structure": {"cell": {"a": 5.17, "c": 16.116}, "sites": [["Rb", "4e", 0, 0, 0.3605], ["Cd", "2a", 0, 0, 0], ["Cl", "4c", 0, 0.5, 0], ["Cl", "4e", 0, 0, 0.1613]], "relaxed_in": "r²SCAN+rVV10", "starting_structure": "a calculated one from the Materials Project"}, "ground_state": {"method": "r²SCAN+rVV10", "program": "our DFT code", "energy_above_hull_meV_per_atom": 16, "magnetic_order": "none"}, "notes_on_the_results": {"notes": ["The highest energy at which Rb 4p holds most of the states is −8.67 eV, and the next band begins 1.50 eV above that.", "The rest of the states lies in shells that aren't named, such as most elements' outer s, or in no orbital, as between the atoms. At the conduction-band bottom it is so large that the named shells are a poor description. Most metals' empty p shells aren't projected on, so their neighbours' counts and shares take in part of that weight.", "The remaining notes are on the crystal's structure and ground state.", "Learned potentials relaxed some other structures of this formula and put them higher, and DFT didn't calculate them, so one may still be lower."]}, "run_times": {"this_property": ["Our DFT code, r²SCAN+rVV10 single point with density of states (7 atoms, 5×5×5 k-mesh, 11×11×11 k-mesh for the density of states): 9 s on 16 vCPUs (AMD EPYC)."]}}